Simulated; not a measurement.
{"formula": "Ni7Cu3", "space_group": "C2/m", "property": "plasma frequency and Fermi velocity", "method": {"name": "r²SCAN", "program": "The DFT code and BoltzTraP2 26.3.1", "known_error": "In our tests on 28 metals, its plasma frequencies missed the measured ones by 13% in the median and were mostly too high, most of all in the magnets Fe and FeSn, at 1.7 and 2.6 times the measured."}, "notes": ["BoltzTraP2 interpolated the bands from 11362 irreducible k-points. The sums over the Fermi surface are at 300 K, without spin–orbit coupling. The plasma frequency is Drude's, unscreened. All electrons are taken to have one mean free path λ, which isn't calculated. Correlations that make electrons heavier are left out.", "These are the figures of the magnetic order that is given, and can change much with that order.", "The remaining notes are on the crystal's structure and ground state.", "r²SCAN can give a metal moments that are too large, or that the real one lacks, and can choose the wrong order."], "values": {"plasma_frequency_eV": 5.73, "rms_fermi_velocity_1e5_m_per_s": 4.25, "resistivity_times_mean_free_path_1e-16_ohm_m2": 8.25, "lowest_plasma_frequency_eV": 5.47, "highest_plasma_frequency_eV": 6.03, "resistivity_times_mean_free_path_along_best_axis_1e-16_ohm_m2": 7.26, "resistivity_times_mean_free_path_along_worst_axis_1e-16_ohm_m2": 10.1, "spin_polarisation_of_current_percent": 53}, "structure": {"cell": {"a": 12.626, "b": 3.498, "c": 4.961, "beta": 101.3}, "sites": [["Ni", "2a", 0, 0, 0], ["Ni", "4i", 0.1999, 0, 0.5973], ["Ni", "4i", 0.4, 0, 0.6997], ["Ni", "4i", 0.4019, 0, 0.2015], ["Cu", "2c", 0, 0, 0.5], ["Cu", "4i", 0.1999, 0, 0.0992]], "relaxed_in": "r²SCAN", "starting_structure": "a calculated one from the Alexandria database"}, "ground_state": {"method": "r²SCAN", "program": "dft", "energy_above_hull_meV_per_atom": 55, "magnetic_order": "ferromagnetic"}, "notes_on_the_results": {"notes": ["The plasma frequency is 6.03 eV at 15° from c, 5.68 along b and 5.47 at 15° from the normal to the bc plane, with a root mean square of 5.73.", "The resistivity times λ is 7.26 × 10⁻¹⁶ Ω m² at 8° from c, 7.90 along b and 10.1 at 8° from the normal to the bc plane, with a harmonic mean of 8.25.", "The mean plasma frequency is 5.02 eV for the majority spin and 2.77 eV for the minority spin, which add in squares. In these sums the two spins have 0.16 and 0.59 states per eV and atom, with root-mean-square velocities of 8.15 and 2.31 × 10⁵ m/s. With one relaxation time, the current's spin polarisation is 53%, in favour of the majority spin."]}, "run_times": {"this_property": ["r²SCAN single point with band energies, 52 runs (10 atoms, 864 k-points, spin-polarised): from 22 s (bands at 379 k-points) to 1.8 min (bands at 350 k-points) on 16 vCPUs, summing to 36 min.", "BoltzTraP2, band interpolation and Boltzmann transport, 3 runs (10 atoms): from 27 s (20 bands, 205 irreducible k-points) to 42 s (21 bands, 1,403 irreducible k-points) on 4 vCPUs (AMD EPYC), summing to 98 s.", "BoltzTraP2, band interpolation and Boltzmann transport, 2 runs (10 atoms, 21 bands): 82 s (4,129 irreducible k-points) and 8.2 min (11,362 irreducible k-points) on 32 vCPUs.", "Together these used 15 vCPU-hours."]}}